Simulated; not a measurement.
{"formula": "Sc2CHF", "space_group": "P3m1", "property": "spin–orbit splittings at the band edges", "method": {"name": "r²SCAN with spin–orbit coupling", "program": "dft", "known_error": "In our tests on 11 semiconductors with no atom heavier than tellurium, r²SCAN's split-off energies were typically 5% under the measured ones (in Carrier and Wei, arXiv:cond-mat/0403409), while its gaps are usually too narrow, and its spin splittings have had only one test against measurement (Sakano et al., arXiv:1205.3005)."}, "notes": ["The bands, and so the gap, were made self-consistent with spin–orbit coupling, with no atom moved.", "Coordinates of k are in the reciprocal axes of the conventional cell.", "The remaining notes are on the crystal's structure and ground state.", "The gap in r²SCAN is typically 20 to 30% too narrow, by our tests."], "structure": {"cell": {"a": 3.345, "c": 5.93}, "sites": [["Sc", "1a", 0, 0, 0], ["Sc", "1b", "1/3", "2/3", 0.4206], ["C", "1c", "2/3", "1/3", 0.2035], ["H", "1a", 0, 0, 0.5545], ["F", "1b", "1/3", "2/3", 0.8056]], "relaxed_in": "r²SCAN", "starting_structure": "a calculated one from the Open Quantum Materials Database"}, "values": {"r²SCAN_gap_without_the_coupling_eV": 1.33, "r²SCAN_gap_with_the_coupling_eV": 1.33, "valence_top_at": "A", "conduction_bottom_at": "near k = (0.5, 0, 0.49)", "valence_spin_splitting_meV": 0, "valence_spin_splitting_coefficient_α_eV_Å": "under 0.05", "conduction_spin_splitting_meV": 0, "conduction_spin_splitting_coefficient_α_eV_Å": "under 0.05"}, "ground_state": {"method": "r²SCAN", "program": "dft", "energy_above_hull_meV_per_atom": 25, "magnetic_order": "none"}, "notes_on_the_results": {"notes": ["Without the coupling, the valence edge at A has three levels within 135 meV. With it, the second pair of levels there lies 134 meV lower than the first, and the third 137 meV lower. The closest fit to one threefold level has a split-off energy of 3.7 meV. That doesn't count as a value, since unrelated levels can fit so small an energy by chance.", "Without the coupling, the conduction edge isn't a threefold level that lies clear of the other bands, so it gets no split-off energy.", "Spins at the valence edge: the band's two branches lie within 1 meV of each other. Near A they have no splitting that is linear in k, or one with a coefficient under 0.05 eV Å. The fit gives about 0.035, which is too small to be resolved here.", "Spins at the conduction edge: the band's two branches lie within 1 meV of each other. Near L they have no splitting that is linear in k, or one with a coefficient under 0.05 eV Å. The fit gives about 0.015, which is too small to be resolved here."]}, "run_times": {"this_property": ["r²SCAN+SOC single point with band energies (5 atoms, 196 k-points, with a search for the band edges over many further k-points): 18 s on 4 vCPUs (Intel Xeon)."]}}